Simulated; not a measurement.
{"series": "the passivants of one O vacancy (at O193, a vacancy of O) in a stack of amorphous HfO₂ on amorphous In₃GaZn₂O₈, by the passivant", "what_changes": "the passivant", "about": "These values are gathered from the members' own records, and the series may have further members that aren't given here. A pair of members is compared in the methods that have both. The methods disagree on it if two put it in opposite orders, each by more than any stated margin, and it's otherwise too close to tell if one is within that margin. Signs are counted likewise. A percentage is null where the mean size is within the margin. Agreement between methods doesn't show that they're right.", "quantities": [{"quantity": "the binding energy against the free atoms or radicals, in eV, with the Fermi level at mid-gap in amorphous In₃GaZn₂O₈", "methods_and_checks": ["Plane-wave PAW DFT, with waves that fade out about a cutoff of 510 eV and end at 561, the one k-point (¼, ¼, ¼) and 0.01 eV of Gaussian smearing. The meta-GGA r²SCAN and the screened hybrid HSE06 each relaxed all the atoms, at a fixed lattice. The learned potential PET-MAD proposed the forms. Each defect is in its lowest held charge, and a group such as OH is whole unless a note says otherwise. A layer's band edges are calculated apart, in the same functional on a k-mesh, and lined up by the potential at its inner atoms. They are the bulk material's, and lack a thin layer's confinement, though a monolayer's are those of the lone sheet. A crystal's have r²SCAN's shift from spin–orbit coupling, which nothing else has, and a glass's lie in the tails of its bands. Against 10 measured activation energies of H₂'s reaction with dangling bonds and of the H's loss, with zero-point terms, HSE06 was 0.35 eV off on average (16% of their size). That missed our marks, but beat predicting no change between like cases. The others' mean misses were: HISS 0.36 eV (17%), r²SCAN 0.39 eV (18%). At the Si and Ge of a channel, its barriers counted from H₂ in the gas were on average 0.33 eV too low (21%), and its energies to free an H atom 0.48 eV too high (18%). Some of the measured barriers count from H₂ dissolved in the oxide, which could move that first error by 0.1 eV (6%) either way. Those are all in Si, SiGe, SiC or SiO₂, and no other material's, passivant's or step's energy was checked. r²SCAN's anharmonic X–H stretches were on average 2.6% from 12 measured ones, some of them on free surfaces. That failed our check, as it did no better between like cases than predicting no change. Against 10 measured levels of dangling bonds at Si and SiC under SiO₂, HSE06 was 0.58 eV off on average (28% of the gap). That failed our check, as it did no better between like cases than predicting no change. On Si its +1/0 levels were on average 0.31 eV too low (28%), and its 0/−1 levels 0.13 eV too high (12%). On SiC those of a C adatom over a second-layer C, which may not be the measured centre, were 2.01 eV too high (62%). Against 46 measured levels of main-group defects in bulk crystals, placed in the middle of such stacks' channels, HSE06 gave a value for 43, and was 0.13 eV off on average (7% of the gap). That missed our marks, but beat predicting no change between like cases. Against 24 measured levels of transition metals placed likewise, HSE06 was 0.18 eV off on average (13% of the gap). That passed our check. Against 9 measured levels in insulators, which are less surely assigned, HSE06 gave a value for 7, and was 0.54 eV off on average (8% of the insulator's calculated gap), mostly too low. That missed our marks, but beat predicting no change between like cases. Against 36 measured valence offsets at insulators, HSE06 was 0.73 eV off on average (36% of their size), mostly too low. That missed our marks, but beat predicting no change between like cases. HSE06's isotropic hyperfine couplings were a median of 22% from 9 measured ones. That missed our marks, but beat predicting no change between like cases."], "members": [{"member": "F", "note": "At mid-gap HSE06 has the charge +2 when bare, and +1 with the passivant.", "HSE06": 3.31, "HISS": 3.34, "r²SCAN": 4.04}, {"member": "H", "note": "At mid-gap HSE06 has the charge +2 when bare, and +3 with the passivant. In HSE06's charge +3 the passivant has left the vacancy's neighbours, and bonds only to O88. That charge's energies and levels are those of the open vacancy with the passivant beside it.", "HSE06": 3.71, "HISS": 3.79, "r²SCAN": 3.37}], "agreement": {"margin": 0.05, "all methods": {"on_each_member's_sign": {"agree": 2, "disagree": 0}, "on_each_pair's_order": {"agree": 0, "disagree": 1}}, "HISS against HSE06": {"on_each_member's_sign": {"agree": 2, "disagree": 0}, "on_each_pair's_order": {"agree": 1, "disagree": 0}, "mean_difference": 0.055, "mean_absolute_difference_as_percent_of_the_mean_size": 1.6, "mean_absolute_difference_in_changes_between_members_as_percent_of_their_mean_size": 12.5}, "r²SCAN against HSE06": {"on_each_member's_sign": {"agree": 2, "disagree": 0}, "on_each_pair's_order": {"agree": 0, "disagree": 1}, "mean_difference": 0.195, "mean_absolute_difference_as_percent_of_the_mean_size": 15.2, "mean_absolute_difference_in_changes_between_members_as_percent_of_their_mean_size": 267.5}}}, {"quantity": "the energy that passivation takes up, in eV, with atoms exchanged with their elements and the Fermi level at mid-gap in amorphous In₃GaZn₂O₈", "methods_and_checks": ["Plane-wave PAW DFT, with waves that fade out about a cutoff of 510 eV and end at 561, the one k-point (¼, ¼, ¼) and 0.01 eV of Gaussian smearing. The meta-GGA r²SCAN and the screened hybrid HSE06 each relaxed all the atoms, at a fixed lattice. The learned potential PET-MAD proposed the forms. Each defect is in its lowest held charge, and a group such as OH is whole unless a note says otherwise. A layer's band edges are calculated apart, in the same functional on a k-mesh, and lined up by the potential at its inner atoms. They are the bulk material's, and lack a thin layer's confinement, though a monolayer's are those of the lone sheet. A crystal's have r²SCAN's shift from spin–orbit coupling, which nothing else has, and a glass's lie in the tails of its bands. Against 10 measured activation energies of H₂'s reaction with dangling bonds and of the H's loss, with zero-point terms, HSE06 was 0.35 eV off on average (16% of their size). That missed our marks, but beat predicting no change between like cases. The others' mean misses were: HISS 0.36 eV (17%), r²SCAN 0.39 eV (18%). At the Si and Ge of a channel, its barriers counted from H₂ in the gas were on average 0.33 eV too low (21%), and its energies to free an H atom 0.48 eV too high (18%). Some of the measured barriers count from H₂ dissolved in the oxide, which could move that first error by 0.1 eV (6%) either way. Those are all in Si, SiGe, SiC or SiO₂, and no other material's, passivant's or step's energy was checked. r²SCAN's anharmonic X–H stretches were on average 2.6% from 12 measured ones, some of them on free surfaces. That failed our check, as it did no better between like cases than predicting no change. Against 10 measured levels of dangling bonds at Si and SiC under SiO₂, HSE06 was 0.58 eV off on average (28% of the gap). That failed our check, as it did no better between like cases than predicting no change. On Si its +1/0 levels were on average 0.31 eV too low (28%), and its 0/−1 levels 0.13 eV too high (12%). On SiC those of a C adatom over a second-layer C, which may not be the measured centre, were 2.01 eV too high (62%). Against 46 measured levels of main-group defects in bulk crystals, placed in the middle of such stacks' channels, HSE06 gave a value for 43, and was 0.13 eV off on average (7% of the gap). That missed our marks, but beat predicting no change between like cases. Against 24 measured levels of transition metals placed likewise, HSE06 was 0.18 eV off on average (13% of the gap). That passed our check. Against 9 measured levels in insulators, which are less surely assigned, HSE06 gave a value for 7, and was 0.54 eV off on average (8% of the insulator's calculated gap), mostly too low. That missed our marks, but beat predicting no change between like cases. Against 36 measured valence offsets at insulators, HSE06 was 0.73 eV off on average (36% of their size), mostly too low. That missed our marks, but beat predicting no change between like cases. HSE06's isotropic hyperfine couplings were a median of 22% from 9 measured ones. That missed our marks, but beat predicting no change between like cases."], "members": [{"member": "F", "note": "At mid-gap HSE06 has the charge +2 when bare, and +1 with the passivant.", "HSE06": -2.53, "HISS": -2.69, "r²SCAN": -3.18}, {"member": "H", "note": "At mid-gap HSE06 has the charge +2 when bare, and +3 with the passivant. In HSE06's charge +3 the passivant has left the vacancy's neighbours, and bonds only to O88. That charge's energies and levels are those of the open vacancy with the passivant beside it.", "HSE06": -1.45, "HISS": -1.53}]}]}